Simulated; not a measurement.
{"formula": "Rb2Y2TiSe6", "space_group": "C2/m", "property": "electric field gradients and quadrupole couplings", "method": {"name": "r²SCAN+rVV10", "program": "dft", "known_error": "In our tests on 74 crystals, 83 quadrupole couplings of various elements lay typically 10% from the measured ones, and within 25% four times in five, though small ones can be far off."}, "notes": ["The gradients are for atoms at rest. Vzz is the tensor's principal value of largest size. A coupling is the size of eQVzz/h, for the isotope's tabulated quadrupole moment Q (Stone, IAEA, INDC(NDS)-0833, 2021). A site's number counts its element's sites in the structure's order."], "caution": "The crystal's structure or ground state is in some doubt; see the notes after the results.", "values": {"sites": {"Rb": {"Vzz_1e21_V_per_m2": -5.33, "asymmetry": 0.27, "isotope": "87Rb", "quadrupole_coupling_size_MHz": 17.2, "highest_NQR_line_MHz": 8.71}, "Y": {"Vzz_1e21_V_per_m2": 1.05, "asymmetry": 0.17}, "Ti": {"Vzz_1e21_V_per_m2": -0.7, "asymmetry": 0.61, "Vzz_axis": "at 51° to its shortest bond (to Se)", "isotope": "49Ti", "quadrupole_coupling_size_MHz": 4.18, "highest_NQR_line_MHz": 0.861}, "Se1": {"Vzz_1e21_V_per_m2": 7.55, "asymmetry": 0.06}, "Se2": {"Vzz_1e21_V_per_m2": 7.36, "asymmetry": 0.02}}}, "structure": {"cell": {"a": 6.951, "b": 11.935, "c": 8.392, "beta": 106.99}, "sites": [["Rb", "4g", 0, 0.1737, 0], ["Y", "4h", 0, 0.3328, 0.5], ["Ti", "2c", 0, 0, 0.5], ["Se", "4i", 0.24, 0, 0.3116], ["Se", "8j", 0.2222, 0.1527, 0.6904]], "relaxed_in": "r²SCAN+rVV10", "starting_structure": "a calculated one from the Alexandria database"}, "ground_state": {"method": "r²SCAN+rVV10", "program": "dft", "energy_above_hull_meV_per_atom": 49, "magnetic_order": "none"}, "notes_on_the_results": {"notes": ["The remaining notes are on the crystal's structure and ground state.", "At its size, the gap in r²SCAN+rVV10 is typically 20 to 40% too narrow, by our tests, and can be under half the real one."]}, "run_times": {"this_property": ["r²SCAN+rVV10 single point with electric field gradients (11 atoms, 135 k-points): 13 s on 16 vCPUs (Intel Xeon)."]}}